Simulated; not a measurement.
{"formula": "CuCd(SeO3)2", "space_group": "P2_1/c", "property": "relaxed structure and ground state", "method": {"name": "MS2", "program": "VASP 6.6.1", "in_general": "The crystal is relaxed with density functional theory in VASP, a plane-wave PAW code, using MS2, a meta-GGA functional, with spin. DFT starts from a learned potential's guess (PET-MAD or PET-OMat) where that lies near the starting structure, and from the starting structure too where the guess goes far. A few collinear magnetic orders are tried wherever a moment survives, and the relaxation keeps the starting symmetry unless such an order lowers it. All this is at 0 K, for perfectly ordered crystals, without zero-point energy, spin–orbit coupling, a Hubbard U or long-range dispersion forces. VASP gives the energies, forces and stresses, and our own optimiser moves the atoms and the cell, with the stress corrected for the finite cutoff. In our tests, runs on one structure settled in states up to 0.17 eV per atom apart, and volumes were up to 8% too small."}, "values": {"volume_Å3_per_atom": 14.39, "density_g_per_cm3": 4.96, "formation_energy_eV_per_atom": -0.896, "band_gap_eV": 2.08, "least_direct_gap_eV": 2.08, "magnetic_order": "antiferromagnetic", "net_spin_moment_μB_per_formula_unit": 0.0, "largest_atomic_spin_moment_μB": 0.69}, "structure": {"cell": {"a": 7.486, "b": 10.598, "c": 7.272, "beta": 93.87}, "sites": [["Cu", "4e", 0.1851, 0.085, 0.4765], ["Cd", "4e", 0.242, 0.0439, 0.0186], ["Se", "4e", 0.0633, 0.7223, 0.7446], ["Se", "4e", 0.4434, 0.6037, 0.195], ["O", "4e", 0.0421, 0.6263, 0.9317], ["O", "4e", 0.0397, 0.6136, 0.5691], ["O", "4e", 0.145, 0.207, 0.2743], ["O", "4e", 0.2823, 0.0126, 0.7106], ["O", "4e", 0.3677, 0.0108, 0.3324], ["O", "4e", 0.4804, 0.6322, 0.4238]], "relaxed_in": "MS2", "starting_structure": "a measured one from the Crystallography Open Database", "before_relaxation": {"space_group": "P2_1/c", "cell": {"a": 7.515, "b": 10.394, "c": 7.257, "beta": 94.4}, "sites": [["Cu", "4e", 0.1835, 0.0819, 0.4769], ["Cd", "4e", 0.2396, 0.0497, 0.0134], ["Se", "4e", 0.0676, 0.7201, 0.7462], ["Se", "4e", 0.4468, 0.6071, 0.1975], ["O", "4e", 0.0433, 0.6198, 0.9278], ["O", "4e", 0.0477, 0.6139, 0.5687], ["O", "4e", 0.139, 0.2109, 0.2787], ["O", "4e", 0.2882, 0.011, 0.7123], ["O", "4e", 0.3685, 0.0144, 0.3305], ["O", "4e", 0.4866, 0.6382, 0.424]]}}, "measured": ["Measured at an unlisted temperature: a = 7.515 Å, b = 10.394 Å, c = 7.257 Å and β = 94.40° (Cao et al., Dalton Transactions, 2015; COD 7035127). The relaxed volume is 1.9% larger. In the measured cell, the relaxed fractional coordinates put every atom within 0.08 Å of its measured place."], "notes_on_the_results": {"notes": ["Relaxed CuCd(SeO₃)₂: space group P2_1/c, 40 atoms in the primitive cell, 14.39 Å³ per atom, 4.96 g/cm³", "Neighbours: Cu has 5 O (4 at 1.92 to 1.97 and 1 at 2.49 Å). Cd has 7 O at 2.28 to 2.70 Å [1 more O at 3.24 Å]. Se1 and Se2 have 3 O at 1.70 to 1.74 Å [SeO₃ trigonal pyramid]. O1 has 1 Se at 1.72 Å and 2 Cu at 1.92 and 2.49 Å. O2 has 1 Se at 1.72 Å and 2 Cd at 2.28 and 2.30 Å. O3 and O5 have 1 Se at 1.73 to 1.74 Å, 1 Cu at 1.94 to 1.97 Å (Se–O–Cu 116°) and 1 Cd at 2.43 to 2.68 Å. O4 has 1 Se at 1.73 Å, 1 Cu at 1.96 Å (Se–O–Cu 116°) and 1 Cd at 2.30 Å. O6 has 1 Se at 1.70 Å and 2 Cd at 2.29 and 2.70 Å. The shortest Cu–Cu distance is 3.34 Å, Cu–Cd 3.41 Å and Cd–Cd 3.73 Å.", "Formation energy: −0.896 eV per atom, from fcc Cu (space group Fm-3m), hcp Cd (space group P6_3/mmc), trigonal Se (space group P3_121) and O₂ molecules.", "Magnetism: undecided, since the lowest states are too close to rank with confidence. One has a net moment of 1.0 μB per formula unit, and the results here are for another, which is antiferromagnetic, with no net moment. Spins are opposed in all of the Cu–Cu pairs at 3.34 Å. The spins form alternating (100) layers, 2.8 to 4.7 Å apart. The moments within atomic spheres, whose radii are about 0.4 of each atom's shortest bond and so grow with it, are Cu ±0.69, O1 ±0.07, O3 ±0.07, O4 ±0.05, O5 ±0.06 μB.", "This is the lowest state found from 13 collinear starts. On the structure relaxed from parallel spins, rougher runs with fewer k-points give the states these energies in meV per Cu, by the share of Cu–Cu pairs that are opposed: all at 3.34 Å, 2/3 at 5.04 Å and half at 6.74 Å, −4.2; none at 3.34 Å, 1/3 at 5.04 Å and half at 6.74 Å, −3.4; none at 3.34 Å, 2/3 at 5.04 Å and half at 6.74 Å, −1.8; all at 3.34 Å, 1/3 at 5.04 Å and half at 6.74 Å, −0.7; this order (all at 3.34 Å, 1/3 at 5.04 Å and all at 6.74 Å), −0.5; parallel, 0. With the full k-points, and relaxed only where that promised a gain, this state lies 0.4 meV per Cu below parallel spins. Relaxing this order promised next to no gain, so its structure is the one to which the parallel start relaxed. The order that is lowest in the list ends 0.8 meV per Cu above this one. The gap depends on the order: in MS2 and on the same k-points, the other state, with a net moment of 1.0 μB per formula unit, has a gap that is 0.08 eV narrower. The list leaves out further states, from −0.3 up.", "Band gap (MS2): 2.08 eV, direct, at the zone-boundary point k = (0.5, 0.5, 0). Here k is in the reciprocal axes of the conventional cell."]}, "run_times": {"this_calculation": ["The learned potential PET-MAD, first guess at the structure, which DFT may not use (40 atoms): 17 s on 4 vCPUs (AMD EPYC).", "VASP, MS2 single point, 18 runs (spin-polarised): from 6.2 min (40 atoms, 8 k-points, light settings) to 84 min (80 atoms, 4 k-points, light settings) on 16 vCPUs, summing to 7.8 h.", "VASP, MS2 single point (40 atoms, 8 k-points, light settings): 7.3 min on 4 vCPUs (Intel Xeon).", "VASP, MS2 single point, 2 runs (80 atoms, 16 k-points, spin-polarised): 86 min to 2.0 h each on 32 vCPUs (AMD EPYC).", "The learned potential PET-OMat, finite-difference Hessian to precondition DFT's relaxation (40 atoms): 15 s on 4 vCPUs (Intel Xeon).", "VASP, MS2 relaxation (40 atoms, 8 k-points, spin-polarised, 6 steps): 41 min on 32 vCPUs (AMD EPYC).", "VASP, MS2 single point with band energies (40 atoms, 32 k-points, bands at 108 k-points, spin-polarised): 1.9 h on 32 vCPUs (AMD EPYC).", "Together these used 320 vCPU-hours."]}}